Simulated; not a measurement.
{"material": "amorphous Al₃₅Ti₃₅Ta₃₀ oxide", "family": "amorphous high-κ oxides", "design": {"base": "Ti", "second": "Al", "second_percent": 35, "third": "Ta", "third_percent": 30, "fourth": null, "fourth_percent": 0, "nitrogen": 0}, "nominal_atomic_percent": {"Al": 11.76, "O": 66.39, "Ta": 10.08, "Ti": 11.76}, "method": "One cell of this glass, which learned potentials quenched from the melt and DFT then relaxed. One cell's values scatter about the glass's. Springs kept the hot anions from pairing. So fast a quench leaves more disorder than a real glass has, and the composition may really crystallise or unmix. VASP then calculated the cells in r²SCAN+rVV10 at one k-point, without spin. A cell counts as relaxed if no force is over 0.15 eV/Å. A learned potential proposes how the ions follow a strain or a field, and directions in which it slides are pinned. That can leave one cell's modulus a fifth too high. The moduli are Voigt's averages, an upper bound. Neighbours are counted within 1.32 times the cation's usual distance to its three nearest anions, and their means are over the cations. The mean bond length averages each kind of bond's median. The formation energy is from the elements' crystals and molecules, whose runs had their own cutoff and k-meshes, with no correction. The electrons' responses are plain r²SCAN's. The spectrum is of independent electrons on a finer mesh, with the empty bands raised by HSE06's shift. Tauc's line is fitted where α is 30,000 to 200,000 per cm, and no gap is given where it ends well below the cells' lowest transitions. The index is at 633 nm, from ε∞ in a finite field, with that spectrum's dispersion.", "check_against_measurements": {"summary": "Against measurements on dense films and bulk glasses of oxides and oxynitrides, this method's mean error, and its root-mean-square error in a change, were: density 1% low and 5% (45 cases); Young's modulus 18% low and 21% (29 cases); index 1% high and 3% (34 cases); dielectric constant κ 3% low and 37% (76 cases); Tauc gap 13% low and 23% (31 cases, and 1 with no value). Over amorphous materials of all sorts, they were 1% high and 2% for 50 bond lengths, and 1% high and 13% for 53 coordination numbers. No formation energy or thermal conductivity was compared.", "properties": {"density": {"bar": "met", "least_change_taken_as_resolved": "12%"}, "Young's modulus": {"bar": "missed, with an error in a change of 21% (23% among films), against a bar of 11% and 64% for predicting no change", "least_change_taken_as_resolved": "26%"}, "refractive index": {"bar": "missed, with an error in a change of 4.1% among films, against a bar of 3.5% and 19% for predicting no change", "least_change_taken_as_resolved": "7%"}, "dielectric constant κ": {"bar": "missed, with an error in a change of 37% (45% among films), against a bar of 15% and 90% for predicting no change", "least_change_taken_as_resolved": "57%"}, "Tauc gap": {"bar": "missed, with an error in a change of 23%, against a bar of 9% and 39% for predicting no change", "least_change_taken_as_resolved": "26%"}, "mean bond length": {"bar": "missed, with an error in a change of 2.7% among films, against a bar of 2% and 22% for predicting no change", "least_change_taken_as_resolved": "4%"}, "mean coordination number": {"bar": "missed, with an error in a change of 13% (15% among films), against a bar of 10% and 69% for predicting no change", "least_change_taken_as_resolved": "17%"}}}, "atoms_in_the_cell": {"Al": 11, "O": 66, "Ta": 11, "Ti": 11}, "density_g_per_cm3": 5.509, "youngs_modulus_gpa": 118.319, "mean_coordination": 5.242, "mean_bond_length_angstrom": 1.916, "formation_energy_ev_per_atom": -3.162, "bulk_modulus_gpa": 98.84, "shear_modulus_gpa": 45.49, "failures": [], "structure_from_the_learned_potential": {"cubic_cell_side_angstrom": 10.583, "positions_angstrom": {"Al": [[0.229, 1.055, 4.173], [7.937, 8.351, 3.924], [5.955, 6.349, 2.506], [4.822, 4.234, 8.724], [4.492, 3.96, 4.15], [9.824, 6.969, 9.933], [1.122, 2.105, 1.041], [6.327, 2.782, 6.355], [9.664, 3.471, 2.985], [3.353, 7.101, 3.425], [6.84, 6.828, 9.889]], "O": [[2.954, 6.432, 1.406], [7.056, 1.895, 1.901], [1.859, 3.726, 1.141], [9.697, 10.078, 7.97], [6.695, 9.947, 0.154], [4.678, 2.018, 6.237], [3.96, 5.047, 7.379], [2.628, 1.153, 0.542], [1.396, 5.71, 6.515], [8.393, 5.988, 9.793], [7.103, 6.656, 3.867], [5.278, 1.979, 10.503], [9.92, 4.627, 5.462], [0.263, 6.65, 0.79], [1.32, 5.289, 3.488], [6.524, 7.249, 1.015], [9.154, 8.519, 10.339], [9.314, 5.25, 3.1], [7.713, 3.527, 10.361], [10.576, 7.475, 5.265], [2.108, 9.054, 1.362], [7.237, 1.355, 5.595], [6.877, 8.268, 8.851], [5.38, 1.052, 3.874], [3.188, 7.216, 5.219], [3.091, 9.795, 3.919], [9.838, 1.421, 6.02], [4.196, 3.152, 2.589], [6.166, 5.479, 8.983], [2.501, 1.114, 5.438], [8.811, 0.634, 10.489], [0.401, 2.868, 4.043], [1.541, 9.158, 9.607], [9.98, 2.817, 1.434], [1.086, 3.204, 6.774], [7.008, 9.625, 2.985], [0.55, 10.053, 4.897], [0.474, 2.021, 9.945], [3.041, 3.748, 5.176], [6.185, 3.282, 8.057], [4.465, 10.421, 8.802], [9.616, 4.811, 7.996], [8.868, 2.525, 8.384], [2.479, 6.751, 9.012], [6.02, 4.12, 5.014], [1.616, 7.7, 3.27], [1.18, 1.001, 2.553], [4.447, 4.396, 10.534], [3.573, 2.78, 8.604], [6.319, 4.707, 1.949], [4.254, 5.523, 3.291], [4.491, 10.45, 1.686], [8.258, 6.324, 6.097], [8.146, 3.159, 3.842], [7.908, 3.762, 6.438], [7.212, 10.497, 7.83], [4.559, 7.77, 7.636], [8.215, 9.285, 5.404], [10.384, 7.362, 8.288], [4.403, 8.328, 10.577], [2.022, 0.837, 7.934], [4.858, 7.833, 2.789], [5.124, 9.793, 6.093], [9.34, 7.962, 2.93], [1.898, 8.656, 6.882], [9.153, 0.724, 3.536]], "Ta": [[10.129, 6.323, 6.75], [3.436, 4.514, 1.494], [2.692, 7.776, 0.016], [5.731, 9.135, 1.51], [7.356, 1.141, 3.583], [7.917, 4.966, 4.778], [0.05, 6.694, 2.658], [1.029, 9.859, 8.044], [3.139, 6.676, 7.129], [2.803, 2.358, 6.799], [8.14, 9.776, 9.486]], "Ti": [[3.857, 1.294, 9.758], [4.234, 0.339, 5.025], [8.463, 0.114, 6.423], [1.257, 4.317, 4.971], [6.284, 3.203, 0.932], [1.482, 8.604, 4.973], [7.776, 4.377, 8.651], [5.497, 9.337, 7.829], [9.357, 2.286, 10.256], [9.735, 3.095, 6.88], [2.674, 10.488, 2.175]]}}, "structure_relaxed_by_dft": {"cubic_cell_side_angstrom": 10.526, "positions_angstrom": {"Al": [[0.462, 1.088, 4.479], [7.872, 8.286, 3.922], [5.899, 6.291, 2.484], [4.796, 4.16, 8.699], [4.506, 3.887, 4.061], [9.738, 6.941, 9.85], [1.077, 2.056, 1.064], [6.318, 2.753, 6.338], [9.649, 3.439, 3.004], [3.272, 6.972, 3.298], [6.75, 6.793, 9.806]], "O": [[2.918, 6.423, 1.382], [7.11, 1.832, 1.928], [1.816, 3.676, 1.102], [9.632, 10.054, 7.952], [6.614, 9.898, 0.154], [4.646, 2.017, 6.194], [3.834, 4.818, 7.325], [2.562, 1.096, 0.56], [1.375, 5.705, 6.455], [8.305, 5.956, 9.756], [7.049, 6.628, 3.834], [5.238, 1.906, 10.515], [9.865, 4.633, 5.438], [0.285, 6.637, 0.728], [1.391, 5.33, 3.411], [6.4, 7.184, 0.979], [9.074, 8.476, 10.296], [9.297, 5.224, 3.085], [7.628, 3.506, 10.343], [0.035, 7.443, 5.133], [1.883, 9.038, 1.236], [7.236, 1.344, 5.599], [6.831, 8.228, 8.777], [5.398, 1.096, 3.882], [3.142, 7.105, 5.104], [2.926, 9.769, 3.96], [9.856, 1.499, 6.089], [4.219, 3.103, 2.485], [6.093, 5.455, 8.87], [2.388, 1.341, 5.262], [8.736, 0.634, 10.473], [0.452, 2.898, 4.057], [1.599, 9.135, 9.315], [9.916, 2.758, 1.463], [1.107, 3.282, 6.764], [6.971, 9.575, 2.986], [0.654, 10.021, 5.52], [0.46, 1.997, 9.885], [3.051, 3.807, 5.081], [6.154, 3.204, 8.049], [4.465, 10.322, 8.71], [9.574, 4.842, 7.969], [8.79, 2.552, 8.368], [2.514, 6.655, 8.92], [5.992, 4.074, 4.981], [1.599, 7.746, 3.207], [1.164, 0.981, 2.644], [4.474, 4.371, 10.495], [3.554, 2.705, 8.638], [6.401, 4.642, 2.044], [4.258, 5.447, 3.2], [4.399, 10.39, 1.767], [8.202, 6.329, 6.034], [8.146, 3.109, 3.861], [7.86, 3.787, 6.425], [7.169, 10.439, 7.745], [4.629, 7.619, 7.476], [8.147, 9.179, 5.418], [10.281, 7.368, 8.21], [4.288, 8.349, 0.002], [2.075, 0.855, 7.732], [4.793, 7.786, 2.788], [5.002, 9.783, 5.999], [9.255, 7.941, 2.88], [2.015, 8.418, 6.85], [9.23, 0.648, 3.793]], "Ta": [[10.045, 6.349, 6.662], [3.379, 4.494, 1.451], [2.575, 7.782, 10.464], [5.646, 9.083, 1.507], [7.418, 1.059, 3.61], [7.855, 4.929, 4.722], [0.049, 6.705, 2.618], [1.029, 9.846, 7.721], [3.145, 6.574, 7.059], [2.828, 2.489, 6.786], [8.08, 9.741, 9.429]], "Ti": [[3.848, 1.21, 9.744], [4.153, 0.427, 4.953], [8.485, 0.101, 6.383], [1.282, 4.371, 4.921], [6.251, 3.138, 1.028], [1.605, 8.531, 4.969], [7.721, 4.353, 8.632], [5.48, 9.267, 7.702], [9.289, 2.275, 10.213], [9.706, 3.166, 6.89], [2.554, 10.39, 2.132]]}}, "run_times": ["melt and quench on the learned potential PET-MAD-S 1.6 (with VASP's single points, to correct its pressure), 6 runs (99 to 101 atoms): 7,294 to 8,569 s each on 4 vCPUs (AMD EPYC).", "r²SCAN+rVV10 relaxation in VASP, 6 runs (99 to 101 atoms): 817 to 2,281 s each on 16 vCPUs (AMD EPYC, Intel Xeon).", "r²SCAN response to a field in VASP, 4 runs (101 atoms): 1,600 to 1,848 s each on 16 vCPUs (AMD EPYC).", "r²SCAN+rVV10 force constants in VASP, 4 runs (101 atoms): 624 to 865 s each on 16 vCPUs (AMD EPYC, Intel Xeon).", "r²SCAN+rVV10 elastic constants in VASP, 6 runs (99 to 101 atoms): 756 to 1,245 s each on 16 vCPUs (AMD EPYC, Intel Xeon).", "HSE06 levels in VASP, 4 runs (101 atoms): 162 to 254 s each on 16 vCPUs (AMD EPYC).", "r²SCAN optical spectrum in VASP, 4 runs (101 atoms): 513 to 1,344 s each on 16 vCPUs (AMD EPYC, Intel Xeon)."]}